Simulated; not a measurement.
{"formula": "BiInTe2", "space_group": "R3m", "property": "point defect", "of": {"defect": "interstitial Te"}, "method": {"name": "HSE06 supercell at one k-point, with the atoms held where r²SCAN+rVV10 left them after a search in PBEsol, and corrected for its size", "program": "VASP 6.6.1, with our DFT code for the band gap and the permittivities, and pydefect 0.10.1 for the correction", "known_error": "This sort of defect wasn't checked systematically, but donors' levels deeper than 0.1 eV were 0.3 eV from measured ones on average, and anion vacancies' 0.5 eV; those tests had no host whose gap r²SCAN closes."}, "notes": ["Charges from 0 to −2 were calculated, in a supercell of 48 atoms whose images lie 12.3 Å apart. There, at one mean-value k-point, away from Γ, VASP relaxed ten defect structures with PBEsol, and then, with r²SCAN+rVV10, the best at each charge that the defect held. A relaxation stops, often at its first step in the second functional, once it is predicted to gain under 4 meV more in the first or 8 meV in the second, and that gain is counted. One that runs out of steps may have up to 50 meV left. The size correction (after Kumagai and Oba) uses a static permittivity of 74 to 154 by axis, from our DFT code's perturbation theory with r²SCAN. That functional gives this crystal next to no gap, so the permittivity is a rough one, from a coarse k-mesh that avoids the points of high symmetry.", "Only its likeliest places were calculated, so a lower one may have been missed. Only the nearest neighbours are listed, so longer bonds may be left out."], "caution": "Some of these results are doubtful; see the notes after them.", "values": {"host_band_gap_eV": 0.15}, "structure": {"cell": {"a": 4.412, "c": 24.324}, "sites": [["Bi", "3a", 0, 0, 0], ["In", "3a", 0, 0, 0.1724], ["Te", "3a", 0, 0, 0.4075], ["Te", "3a", 0, 0, 0.5879]], "relaxed_in": "r²SCAN+rVV10", "starting_structure": "a calculated one from the Alexandria database"}, "ground_state": {"method": "r²SCAN+rVV10", "program": "our DFT code", "energy_above_hull_meV_per_atom": 90, "magnetic_order": "none"}, "notes_on_the_results": {"notes": ["The perfect crystal gains by a distortion that a defect or a carrier set off in another calculation, so it is probably unstable at 0 K, and these numbers are for the undistorted form.", "VASP then ran HSE06 on three of the defect's structures and on the perfect cell, with the atoms held. Those are the states that were stable in r²SCAN or might become so, and the hybrid hasn't tested any other charge. The valence-band top is the perfect cell's highest level, moved by r²SCAN's step from its k-point to the true top, and the gap of 0.1 eV is HSE06's by our DFT code. Spin–orbit coupling is left out, and may narrow that gap by up to about 1 eV.", "As the Fermi level rises through the gap, the defect's charge seems to go from 0 to −2. (0/−2) isn't settled: at a charge of −1, not every starting structure settled in the search for a distortion that traps its hole. Whatever that state's energy, the charges 0 and −2 cross 0.06 eV above the valence-band top and 0.09 eV below the conduction-band bottom. The charge of 0 may not be stable at all, since the state at a charge of −1 may lie lower. No positive state was found to be stable in the gap.", "Counting from the valence-band top, the study from r²SCAN+rVV10's energies, in the same gap, has (0/−2) unsettled at 0.01 eV.", "At a charge of −2, it has 3 In at 2.97 to 3.02 Å and 4 Te at 3.31 to 3.61 Å, and 2 In atoms have moved 1.5 Å off their sites. At a charge of 0, it has 2 Te at 2.82 to 3.19 Å, 1 Bi at 3.10 Å and 1 In at 3.13 Å, and one In atom has moved 1.6 Å away from it.", "No run was made at a positive charge, since the search stops where PBEsol shows no level of the defect's own for more holes, so such a state isn't ruled out. Not every starting structure settled in the search for a distortion that traps a hole at a charge of −2, so a lower state at a charge of −1 may have been missed.", "These further numbers aren't settled. By HSE06's own states, at 0, −1 and −2, (−1/−2) lies 0.04 eV inside the valence band.", "In r²SCAN+rVV10 the crystal's bands meet or nearly do, so its step to the valence-band top is rough.", "The remaining notes are on the crystal's structure and ground state.", "Another structure of this formula, one built by analogy with a form of TlBiTe₂, in space group R-3m, lies 45 meV per atom below the crystal.", "The ground state's bands, in r²SCAN+rVV10, touch or overlap only slightly, and that functional can close a real gap."]}, "run_times": {"this_property": ["Our DFT code, r²SCAN single point, 2 runs (4 atoms): 5 s (75 k-points) and 28 s (1,728 k-points) on 4 vCPUs (AMD EPYC).", "Our DFT code, r²SCAN single point with band energies, 3 runs (4 atoms): from 10 s (392 k-points, bands at 11 k-points) to 20 s (392 k-points, bands at 181 k-points) on 4 vCPUs, summing to 42 s.", "Our DFT code, r²SCAN single point with band energies (4 atoms, 392 k-points, bands at 612 k-points): 17 s on 16 vCPUs (AMD EPYC).", "Our DFT code, HSE06 single point with band energies, 3 runs (4 atoms, 108 k-points): from 23 s (bands at 3 k-points) to 55 s (bands at 6 k-points) on 16 vCPUs (Intel Xeon), summing to 1.9 min.", "Our DFT code, r²SCAN DFPT permittivity and Born charges with their ground state (4 atoms, 64 k-points): 2.5 min on 4 vCPUs (Intel Xeon).", "Our DFT code, r²SCAN DFPT Γ-point phonons with their ground state (4 atoms, 64 k-points): 5.5 min on 4 vCPUs (Intel Xeon).", "pydefect, finite-size charge corrections, 8 runs: 2 to 4 s each on 4 vCPUs (Intel Xeon), summing to 21 s.", "Its runs, timed or not, include those on the perfect crystal, and the semilocal search for the defect's structures."]}}